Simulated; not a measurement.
{"formula": "ZnO", "crystal": "ZnO", "space_group": "P6_3mc", "property": "how much a point defect lowers the lattice thermal conductivity", "of": {"defect": "Ni between the atoms", "charge": 2, "unpaired_electrons": 2, "masses_amu": {"Ni": 58.7}, "1e20_per_cm3_as_percent_of_the_atoms": 0.12}, "series": ["Defects between the atoms in ZnO, at a charge of +2, as scatterers of heat", "Ni between the atoms in ZnO, at each charge, as a scatterer of heat", "Ni between the atoms in different crystals, at a charge of +2, as a scatterer of heat"], "method": {"programs": "VASP 6.6.1 for the forces, phono3py 4.13 for three-phonon scattering and the Boltzmann equation, FourPhonon 1.3 for four-phonon scattering, and our own scripts for the sum over the three lowest branches, isotope scattering (by Tamura's formula), relaxations, force constants and T-matrix", "steps": ["The defect's spin and starting structure were taken from a separate search of ours in VASP, among several structures. By that search's energies in r²SCAN, set against HSE06's band edges, this is its stable charge for Fermi levels from 0 to 2.08 eV above the valence-band top, in a gap of 2.54 eV.", "It was relaxed in r²SCAN in supercells of 72 and 192 sites, and from r²SCAN's structure in HSE06 and in PBEsol in 72, each at that method's own lattice constants, in a uniform background charge, with its spin held. Since one k-point can distort a defect in the small supercell, r²SCAN relaxed it there with 3 symmetric ones, and the force that one alone then leaves was taken out of the other two methods' relaxations. Its distances and stretching constants are given for the large supercell in r²SCAN, and for the small one in the other two. ", "In each of those, force constants were calculated for the guest and its first neighbours, and for any far-moved or spin-bearing atoms and their neighbours, by moves of ±0.02 Å, with symmetry used for equivalent atoms. HSE06 and PBEsol take the change from the small supercell to the large one from r²SCAN. Further out, to about 9 Å, the change in the force constants comes from the defect's strain and the pure crystal's third-order constants.", "Each phonon's rate of scattering is the T-matrix's, which holds to all orders for one defect in an endless crystal (after Mingo and others, 2010). It's averaged over the defect's orientations, multiplied by the concentration, and added to the phonon's other rates. A rate that is given for a frequency is a weighted mean over the phonons within about 12% of it, each scaled to it as the fourth power (or within about 20% and as the square, for the pure crystal's). So near a sharp resonance it can be far from the rate at that very frequency. Mass and bonds interfere, so their separate parts don't add up to the whole. A resonance here is a frequency at which one scattering channel's phase shift rises through an odd multiple of π/2, where that channel scatters as strongly as it can. It may be sharp or very broad, and is counted only if the shift goes on by at least 0.1π before it falls back. The shifts are found with the crystal's spectrum smoothed over about 0.2% of its highest frequency, so a resonance that needs a sharper feature of that spectrum, such as a flat band's edge, isn't counted. In 200 tests on coarser grids of frequencies and wavevectors, 96% gave the same result within 3%. In the others the lowest resonance moved by up to 60%, or was found on only one grid.", "The pure crystal was relaxed in each method, at 0 K and with no thermal expansion. HSE06's was relaxed in r²SCAN with the hybrid's change in the forces and stress added, as found in a supercell of 72 atoms.", "Its harmonic force constants come from moving each atom by ±0.02 Å, in r²SCAN in a supercell of 192 atoms. HSE06's and PBEsol's are those, plus the method's own difference from r²SCAN in 72 atoms. Each supercell has one k-point, away from Γ, and a cutoff of 420 eV. The dipoles' long-range part has VASP's Born charges in PBEsol, and the electronic permittivity in r²SCAN from our DFT code. It's multiplied by 1.09 in HSE06 and 0.88 in PBEsol, as fitted to their distant force constants.", "Its third- and fourth-order constants were fitted to the forces in small, randomly shaken supercells, in r²SCAN and in PBEsol. HSE06 has no fit of its own. It takes r²SCAN's, with the third order multiplied by 0.94, the ratio of the two methods' cubic forces in one shaken supercell.", "The conductivity is the lattice's alone, with three-phonon, four-phonon and natural isotope scattering, and is a mean over directions unless one is named. Relaxation times were summed over a mesh of 10,625 wavevectors, except in the three lowest branches, which our own script summed over 6,000 distinct ones that crowd towards Γ. There the three- and four-phonon rates are interpolated, with the three-phonon ones near Γ calculated on meshes two and four times as fine. For longer waves than were calculated, both are taken to fall as the square of the frequency. What the full solution of the Boltzmann equation adds to the relaxation times' result was taken from a mesh of 2,025 wavevectors, and the tunnelling between branches was added."], "known_error": "This method missed our pass mark against measurements at 300 K. For 11 impurities that give few free carriers, r²SCAN's added thermal resistivity is typically off by a factor of 1.6, either way, where the mark was 1.5. The worst three are off by 2.5 to 3, and the conductivity itself typically by 22%. Of 21 pairs of their samples that differ clearly, 15 are in the right order. A twelfth impurity gave no result. No oxide or interstitial is in that check. It's much worse for dopants that give free carriers. For five in Si, 3C-SiC and GaN, the measured added resistivity is typically four times r²SCAN's, and can be far more, probably because the carriers' own scattering is left out. So these values aren't those of a crystal with that many free carriers. The change in the force constants is cut off beyond the nearest atoms, in every method alike. Against r²SCAN's own forces for a frozen sound wave, on ten dopants, that put the bonds' part of the scattering off by about 10% in the middle of the acoustic band, and by a typical factor of 1.5 (2.7 at worst) at the lowest frequencies tested, either way. Against published calculations of 12 defects, r²SCAN's added resistivity is within 40% for nine. For three shallow dopants it's about two to four times smaller than theirs, which we haven't explained."}, "results": {"r²SCAN": {"mean_conductivity_at_300_K_without_free_carriers_W_per_m_K": {"pure": 45.6, "1e17 per cm³": 45.6, "1e18 per cm³": 45.1, "1e19 per cm³": 41.4, "1e20 per cm³": 26.6, "1e21 per cm³": 10.2}, "defects_per_cm3_that_lower_it_by": {"a tenth": 1.1e+19, "half": 1.6e+20}, "with_1e20_defects_per_cm3": {"fall_at_300_K_percent": 42, "added_thermal_resistivity_at_300_K_m_K_per_kW": 16, "conductivity_at_300_K_with_part_of_the_scattering_W_per_m_K": {"the change of the bonds alone, as if the guest had no mass": 26.9}, "other_conductivities_W_per_m_K": {"across c, at 300 K": {"pure": 44.1, "with_defects": 25.8}, "along c, at 300 K": {"pure": 48.6, "with_defects": 28.0}, "at 200 K": {"pure": 77.9, "with_defects": 37.3}, "at 400 K": {"pure": 31.5, "with_defects": 20.7}, "at 600 K": {"pure": 18.9, "with_defects": 14.2}, "with boundaries that limit free paths to 20 nm, at 300 K": {"pure": 11.0, "with_defects": 8.14}, "with boundaries that limit free paths to 100 nm, at 300 K": {"pure": 22.2, "with_defects": 13.6}, "with boundaries that limit free paths to 1000 nm, at 300 K": {"pure": 36.3, "with_defects": 20.4}}, "below_which_half_of_the_heat_is_carried_by_relaxation_times_at_300_K": {"frequency_THz": {"pure": 2.4}, "free_path_nm": {"pure": 98}}, "mean_scattering_rates_of_phonons_at_300_K_per_ns": {"1.5 THz": {"by_the_defects": 5.9, "by_their_bonds_alone": 4.6, "in_the_pure_crystal": 14}, "2 THz": {"by_the_defects": 62, "by_their_bonds_alone": 58, "in_the_pure_crystal": 22}, "3 THz": {"by_the_defects": 81, "by_their_bonds_alone": 78, "in_the_pure_crystal": 72}, "4 THz": {"by_the_defects": 95, "by_their_bonds_alone": 95, "in_the_pure_crystal": 120}}}, "lowest_resonance": {"frequency_THz": 2.2}, "the_guest's_neighbours": [{"to": "3 O", "distance_Å": 2.06, "stretching_constant_eV_per_Å2": 3.9}, {"to": "3 O", "distance_Å": 2.23, "stretching_constant_eV_per_Å2": 0.5}, {"to": "3 Zn", "distance_Å": 2.38, "stretching_constant_eV_per_Å2": 6.2}], "principal_stiffnesses_against_moving_that_atom_alone_eV_per_Å2": {"Ni": [10.2, 14.0, 14.0]}}, "HSE06": {"mean_conductivity_at_300_K_without_free_carriers_W_per_m_K": {"pure": 51.5, "1e17 per cm³": 51.5, "1e18 per cm³": 51.0, "1e19 per cm³": 47.1, "1e20 per cm³": 31.2, "1e21 per cm³": 12.8}, "defects_per_cm3_that_lower_it_by": {"a tenth": 1.2e+19, "half": 1.8e+20}, "with_1e20_defects_per_cm3": {"fall_at_300_K_percent": 40, "added_thermal_resistivity_at_300_K_m_K_per_kW": 13, "conductivity_at_300_K_with_part_of_the_scattering_W_per_m_K": {"the change of the bonds alone, as if the guest had no mass": 31.8}, "other_conductivities_W_per_m_K": {"across c, at 300 K": {"pure": 50.4, "with_defects": 30.8}, "along c, at 300 K": {"pure": 53.7, "with_defects": 32.0}, "at 200 K": {"pure": 88.8, "with_defects": 45.0}, "at 400 K": {"pure": 35.4, "with_defects": 23.9}, "at 600 K": {"pure": 21.1, "with_defects": 16.1}, "with boundaries that limit free paths to 20 nm, at 300 K": {"pure": 11.0, "with_defects": 8.16}, "with boundaries that limit free paths to 100 nm, at 300 K": {"pure": 22.6, "with_defects": 14.0}, "with boundaries that limit free paths to 1000 nm, at 300 K": {"pure": 39.1, "with_defects": 22.5}}, "below_which_half_of_the_heat_is_carried_by_relaxation_times_at_300_K": {"frequency_THz": {"pure": 2.3}, "free_path_nm": {"pure": 140}}, "mean_scattering_rates_of_phonons_at_300_K_per_ns": {"1.5 THz": {"by_the_defects": 4.0, "by_their_bonds_alone": 2.9, "in_the_pure_crystal": 11}, "2 THz": {"by_the_defects": 25, "by_their_bonds_alone": 23, "in_the_pure_crystal": 18}, "3 THz": {"by_the_defects": 80, "by_their_bonds_alone": 76, "in_the_pure_crystal": 66}, "4 THz": {"by_the_defects": 100, "by_their_bonds_alone": 98, "in_the_pure_crystal": 130}}}, "lowest_resonance": {"frequency_THz": 2.3}, "the_guest's_neighbours": [{"to": "3 O"}, {"to": "3 O", "stretching_constant_eV_per_Å2": -0.3}, {"to": "3 Zn", "distance_Å": 2.39, "stretching_constant_eV_per_Å2": 6.5}], "principal_stiffnesses_against_moving_that_atom_alone_eV_per_Å2": {"Ni": [10.4, 14.3, 14.3]}}, "PBEsol": {"mean_conductivity_at_300_K_without_free_carriers_W_per_m_K": {"pure": 44.0, "1e17 per cm³": 43.9, "1e18 per cm³": 43.5, "1e19 per cm³": 40.1, "1e20 per cm³": 26.3, "1e21 per cm³": 10.6}, "defects_per_cm3_that_lower_it_by": {"a tenth": 1.2e+19, "half": 1.7e+20}, "with_1e20_defects_per_cm3": {"fall_at_300_K_percent": 40, "added_thermal_resistivity_at_300_K_m_K_per_kW": 15, "conductivity_at_300_K_with_part_of_the_scattering_W_per_m_K": {"the change of the bonds alone, as if the guest had no mass": 26.7}, "other_conductivities_W_per_m_K": {"across c, at 300 K": {"pure": 42.8, "with_defects": 25.6}, "along c, at 300 K": {"pure": 46.3, "with_defects": 27.7}, "at 200 K": {"pure": 75.2, "with_defects": 37.6}, "at 400 K": {"pure": 30.4, "with_defects": 20.3}, "at 600 K": {"pure": 17.9, "with_defects": 13.6}, "with boundaries that limit free paths to 20 nm, at 300 K": {"pure": 10.4, "with_defects": 7.64}, "with boundaries that limit free paths to 100 nm, at 300 K": {"pure": 20.8, "with_defects": 12.8}, "with boundaries that limit free paths to 1000 nm, at 300 K": {"pure": 34.5, "with_defects": 19.9}}, "below_which_half_of_the_heat_is_carried_by_relaxation_times_at_300_K": {"frequency_THz": {"pure": 2.2}, "free_path_nm": {"pure": 110}}, "mean_scattering_rates_of_phonons_at_300_K_per_ns": {"1.5 THz": {"by_the_defects": 5.0, "by_their_bonds_alone": 3.7, "in_the_pure_crystal": 13}, "2 THz": {"by_the_defects": 47, "by_their_bonds_alone": 44, "in_the_pure_crystal": 22}, "3 THz": {"by_the_defects": 84, "by_their_bonds_alone": 82, "in_the_pure_crystal": 77}, "4 THz": {"by_the_defects": 89, "by_their_bonds_alone": 94, "in_the_pure_crystal": 120}}}, "lowest_resonance": {"frequency_THz": 2.2}, "the_guest's_neighbours": [{"to": "3 O"}, {"to": "3 O", "stretching_constant_eV_per_Å2": -0.2}, {"to": "3 Zn", "distance_Å": 2.37, "stretching_constant_eV_per_Å2": 6.3}], "principal_stiffnesses_against_moving_that_atom_alone_eV_per_Å2": {"Ni": [8.8, 12.9, 12.9]}}}, "structure": {"host": {"cell_in_Å": {"r²SCAN": {"a": 3.241, "c": 5.22}, "HSE06": {"a": 3.255, "c": 5.244}, "PBEsol": {"a": 3.236, "c": 5.225}}, "sites_in_r²SCAN": [["Zn", "2b", 0.3333, 0.6667, -0.0003], ["O", "2b", 0.3333, 0.6667, 0.3793]], "starting_structure": "a measured one from the Crystallography Open Database"}, "the_guest's_place_in_r²SCAN_as_fractions_of_the_cell": [0.0, 0.0, 0.16], "nearby_atoms_in_r²SCAN_in_Å_from_the_guest_with_x_along_a_and_y_in_the_plane_of_a_and_b": [["Ni", 0.0, 0.0, 0.0], ["O", -1.53, -0.88, 1.06], ["O", 1.53, -0.88, 1.06], ["O", 0.0, 1.77, 1.06], ["O", 0.0, -1.77, -1.36], ["O", -1.53, 0.88, -1.36], ["O", 1.53, 0.88, -1.36], ["Zn", -1.87, -1.08, -1.02], ["Zn", 1.87, -1.08, -1.02], ["Zn", 0.0, 2.16, -1.02], ["Zn", 0.0, -1.97, 1.88], ["Zn", -1.71, 0.98, 1.88], ["Zn", 1.71, 0.99, 1.88]]}, "notes": {"on all the methods": ["These values are for this defect alone, spread at random, with no clusters or precipitates. The higher concentrations may be far more than the crystal can dissolve.", "A charged defect comes with free carriers or with other defects that balance its charge, and their own scattering is left out, as is any heat that carriers conduct. For a shallow dopant, the free carriers can scatter more than the dopant does.", "The charge's pull on the ions is included only within the supercell. In 16 tests in r²SCAN, carrying it on to 11 Å by Coulomb's law typically raised the added resistivity by about 10% (from −4 to +21%), so it's probably a little low here, unless other charges screen that pull. The rates at the lowest frequencies typically rose by half, and at most nearly threefold, while some others fell. In 56 more tests it moved the lowest resonance by over 10% in about a tenth, and at most by a factor of two.", "Scattering by the defect's spin, or by its hopping between equivalent distortions, is left out.", "Spin–orbit coupling is left out.", "In r²SCAN, the added resistivity at 1e20 per cm³ changes by 4.2% without the finest mesh of wavevectors, by relaxation times.", "The pure crystal's own force constants and scattering rates were calculated once beforehand, in 715 core-hours, which the runs below leave out.", "VASP prints its BRMIX warning once in a charged cell's first, rough run, since that starts from neutral atoms' density. That one is harmless."]}, "run_times": ["r²SCAN relaxation in VASP, 7 runs (73 to 193 atoms): 892 to 16,893 s each on 32 vCPUs (AMD EPYC).", "r²SCAN relaxation in VASP (73 atoms): 1,228 s on 16 vCPUs (AMD EPYC).", "r²SCAN force constants in VASP, 5 runs (73 atoms): 1,277 to 2,106 s each on 16 vCPUs (AMD EPYC, Intel Xeon).", "the change in the force constants, and the supercell's stability, 8 runs: 1 to 2 s each on 4 vCPUs (AMD EPYC).", "r²SCAN force constants in VASP, 5 runs (193 atoms): 8,068 to 10,122 s each on 32 vCPUs (AMD EPYC, Intel Xeon).", "the T-matrix, and the Boltzmann equation in phono3py, 3 runs: 200 to 286 s each on 16 vCPUs (AMD EPYC, Intel Xeon).", "the scattering's phase shifts, for any resonances, 3 runs: 51 to 84 s each on 16 vCPUs (AMD EPYC, Intel Xeon).", "HSE06 relaxation in VASP (73 atoms): 2,497 s on 32 vCPUs (AMD EPYC).", "HSE06 single point, with the orbitals' phases, in VASP (73 atoms): 854 s on 32 vCPUs (Intel Xeon).", "HSE06 force constants in VASP, 5 runs (73 atoms): 3,400 to 5,524 s each on 32 vCPUs (AMD EPYC).", "PBEsol relaxation in VASP (73 atoms): 752 s on 16 vCPUs (AMD EPYC).", "PBEsol force constants in VASP, 2 runs (73 atoms): 1,055 to 2,459 s each on 16 vCPUs (AMD EPYC, Intel Xeon)."]}